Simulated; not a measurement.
{"material": "amorphous SiO₂/largely crystalline HfO₂ with an oxide layer of 75% Be and 25% Ca", "family": "dipole layers between amorphous silica and largely crystalline hafnia", "design": {"dopant": "Be", "codopant": "Ca", "share": 25}, "added_cations_1e14_per_cm2": {"Be": 5.44, "Ca": 1.81}, "method": "Learned potentials made this structure. NEP89 quenched the two films, and PET-MAD relaxed them, and then, with every mass set to 25 u, melted the middle of the stack at 5000 K, held it at 3200 K for 4.5 ps, cooled it to 1400 K in 9 ps and then to 100 K, and relaxed it. r²SCAN at 500 eV (PAW, Γ point, dipole correction) then relaxed it for up to 12 steps, towards 0.12 eV/Å. Atoms tagged 0 stayed where the potentials put them, and those tagged 2 moved as one body. The undoped stacks' and crystalline oxides' values were calculated beforehand in the DFT code, with the same PAW files. A threshold shift is the vacuum step of a blank, which is the same stack with a layer of HfO₂, less this stack's.", "check_against_measurements": "This method missed its check: for six elements, differences between mean shifts were 0.32 V off, where 0.25 was allowed and predicting no change gives 0.44. That supports a large change's direction, and not its size. The other quantities are unchecked. No measured shift was compared for Be. No measured shift was compared for Ca.", "limits": "There is no silicon channel, gate metal or fixed charge, and the layer was put at the interface by hand. The potentials have no explicit long-range electrostatics. PET-MAD's energies favour large dipoles more than r²SCAN's do, so it probably exaggerates differences between layers. The slab's free faces can set its gap. The melt's height is fixed by an assumed volume for each oxide, which the added thickness mostly repeats.", "note": "This is one small glass. Its step scatters from glass to glass by 0.6 to 1.2 V, depending on the layer, so only the mean of many is a prediction. A state's shares are as the DFT code divides it among the atoms, and another division would give other shares.", "zero_of_the_shifts": "The blank only adds HfO₂ to HfO₂, which should shift nothing, yet its vacuum step lies 0.26 ± 0.05 V from that of the stack with no layer, for an unknown cause. So the zero of these shifts is unsure by about that much, and those from the blank were mostly more negative than the measured ones. This layer's mean shift is negative from the blank and positive from the stack with no layer, so the calculation doesn't show which way it moves a threshold.", "threshold_shift_of_all_cells_V": {"mean": -0.222, "standard_error": 0.069, "cells": 128, "mean_from_the_stack_with_no_layer": 0.042}, "r2SCAN": {"vacuum_step_hafnia_less_silica_eV": -1.388, "slab_gap_eV": 3.602, "highest_filled_state_shares": {"Si": 0.01, "O": 0.92, "Hf": 0.04, "Be": 0.02, "Ca": 0.01}, "lowest_empty_state_shares": {"Si": 0.0, "O": 0.46, "Hf": 0.54, "Be": 0.0, "Ca": 0.0}, "threshold_shift_V": -0.12, "largest_force_left_eV_per_angstrom": 0.106, "dopants": {"Be": {"effective_coordination_number": 3.38, "oxygen_bond_angstrom": 1.596, "share_of_its_oxygens_on_Si": 0.28, "share_of_its_oxygens_on_Hf": 0.89}, "Ca": {"effective_coordination_number": 4.94, "oxygen_bond_angstrom": 2.306, "share_of_its_oxygens_on_Si": 0.36, "share_of_its_oxygens_on_Hf": 0.73}}, "Si_O_Si_bridges": 43, "oxygens_on_one_Si": 10, "O_O_bonds": 0}, "structure_from_the_learned_potentials": {"cell_angstrom": [10.5, 10.5, 28.0], "elements": "Si O O O O O O Si O Si O O Si O Si Si O O O O O O O Si O Si Si Si O Si O O Si O Si O O O Si Si O O O O O O Si Si O O O O O O Si Si O O O O O Si Si O O O O Si O Si O Si O Hf Hf O Hf Hf Hf O O Hf Hf O O Hf Hf O Hf O O O O O O O Hf O Hf Hf O O O Hf O O O O O O Hf O O Hf O O O Hf O O O Hf O O O Hf O Hf O O O O O O O Hf Hf O Hf Hf O O O O Be Be Ca O Be O O Ca O O Be Be Be O O O", "tags": "0001010101010001011001101010100111000001011010011110001100101100101111101222212122212212112121222111122122112211111112222221122111212121122121111111111111111111", "positions_angstrom": [[4.192, 7.309, 6.318], [10.113, 2.678, 6.994], [5.676, 0.878, 5.196], [6.971, 2.792, 14.672], [7.445, 2.252, 6.702], [1.04, 6.702, 18.603], [2.158, 2.069, 6.473], [5.164, 8.836, 11.839], [2.629, 6.923, 6.091], [0.094, 0.152, 13.606], [1.363, 6.406, 8.419], [2.12, 7.191, 13.472], [7.486, 5.762, 8.653], [6.693, 7.176, 8.54], [5.198, 10.013, 6.015], [8.513, 0.282, 9.836], [8.448, 8.192, 6.452], [7.535, 5.185, 10.145], [9.401, 7.365, 13.093], [10.499, 6.681, 6.051], [5.989, 3.708, 5.328], [3.556, 4.98, 12.634], [2.304, 6.47, 10.889], [3.377, 1.341, 7.268], [4.092, 10.001, 12.202], [1.363, 6.176, 6.791], [0.829, 10.077, 10.751], [5.959, 2.256, 6.079], [4.455, 7.715, 12.805], [1.162, 3.162, 7.154], [6.44, 9.789, 7.037], [5.526, 3.811, 11.244], [2.207, 5.964, 12.442], [1.299, 8.709, 9.976], [8.837, 1.728, 7.299], [5.156, 6.067, 5.959], [8.263, 9.516, 8.855], [6.666, 4.734, 7.699], [5.213, 7.354, 9.156], [9.884, 6.049, 12.26], [4.788, 8.552, 5.412], [6.506, 0.656, 13.422], [4.997, 5.952, 9.954], [4.737, 2.256, 7.179], [7.535, 0.569, 11.085], [1.644, 3.34, 8.71], [6.424, 5.077, 6.105], [7.57, 10.335, 12.564], [9.764, 10.181, 10.614], [3.078, 2.908, 10.932], [8.723, 5.046, 12.82], [8.926, 6.031, 7.969], [8.643, 1.626, 8.907], [3.774, 10.405, 6.685], [4.137, 3.505, 12.012], [6.119, 5.262, 10.934], [4.245, 7.67, 7.916], [7.83, 5.786, 5.604], [5.127, 8.54, 10.245], [1.404, 4.589, 6.468], [0.774, 5.211, 12.657], [1.118, 7.041, 9.928], [8.938, 6.659, 6.459], [8.978, 0.225, 6.687], [1.102, 9.916, 12.366], [2.813, 1.052, 8.766], [10.233, 6.555, 10.693], [2.203, 2.179, 9.768], [1.217, 1.139, 10.505], [5.736, 1.851, 14.173], [6.295, 6.152, 12.257], [8.029, 9.513, 7.244], [6.542, 1.988, 17.245], [9.5, 1.523, 22.377], [4.252, 9.356, 21.276], [0.754, 7.917, 22.8], [6.001, 1.521, 22.378], [7.281, 8.498, 16.844], [9.5, 6.772, 22.376], [5.811, 9.853, 16.998], [2.502, 8.24, 20.984], [7.75, 9.359, 21.279], [2.502, 6.769, 22.373], [7.605, 9.435, 19.051], [0.748, 5.476, 22.743], [0.751, 4.106, 21.274], [2.376, 1.233, 18.759], [7.746, 5.479, 22.749], [2.819, 9.047, 13.479], [0.75, 9.382, 19.233], [7.752, 2.671, 22.803], [2.507, 10.284, 17.438], [6.002, 2.992, 20.988], [8.259, 1.361, 18.866], [7.752, 7.92, 22.804], [4.25, 7.917, 22.802], [7.75, 4.109, 21.277], [2.392, 2.937, 17.818], [9.448, 2.941, 18.511], [7.73, 5.255, 17.434], [1.482, 8.232, 16.549], [2.501, 2.989, 20.982], [4.249, 2.668, 22.802], [4.955, 6.593, 19.092], [7.746, 0.23, 22.752], [9.489, 0.27, 20.792], [7.145, 8.423, 14.932], [5.655, 6.031, 14.584], [0.754, 2.668, 22.801], [2.497, 0.265, 20.791], [2.346, 8.33, 18.389], [9.229, 9.037, 17.002], [4.825, 1.255, 15.367], [10.411, 6.996, 16.723], [0.26, 1.378, 18.397], [1.105, 9.956, 14.711], [6.447, 6.869, 17.811], [0.752, 9.356, 21.275], [9.5, 8.244, 20.988], [5.996, 0.268, 20.792], [0.748, 0.226, 22.744], [4.251, 4.106, 21.275], [2.498, 5.515, 20.79], [7.898, 4.164, 19.144], [4.223, 8.593, 19.264], [6.001, 6.769, 22.376], [5.995, 5.518, 20.79], [6.264, 0.646, 18.591], [0.787, 5.311, 16.319], [3.478, 6.733, 17.782], [4.252, 0.226, 22.747], [0.041, 1.716, 13.721], [6.002, 8.242, 20.988], [6.188, 4.409, 16.518], [9.489, 5.519, 20.791], [7.612, 6.79, 13.903], [9.508, 10.244, 18.643], [9.501, 2.993, 20.988], [2.501, 1.52, 22.375], [2.325, 4.977, 17.584], [4.251, 5.475, 22.746], [4.264, 4.686, 19.114], [8.725, 3.522, 16.695], [0.396, 4.291, 19.135], [2.055, 9.625, 16.0], [5.005, 6.313, 13.229], [9.373, 3.437, 14.289], [9.19, 6.417, 18.253], [10.264, 5.843, 19.264], [4.586, 2.587, 13.24], [3.656, 4.731, 16.131], [4.544, 2.906, 17.145], [6.764, 8.918, 12.272], [8.508, 6.339, 15.771], [7.095, 3.001, 16.22], [4.719, 10.305, 15.866], [5.06, 5.172, 15.688], [4.378, 1.309, 18.851], [3.566, 9.428, 15.258], [9.03, 10.165, 13.271]]}, "structure_after_r2SCAN": {"cell_angstrom": [10.5, 10.5, 28.0], "elements": "Si O O O O O O Si O Si O O Si O Si Si O O O O O O O Si O Si Si Si O Si O O Si O Si O O O Si Si O O O O O O Si Si O O O O O O Si Si O O O O O Si Si O O O O Si O Si O Si O Hf Hf O Hf Hf Hf O O Hf Hf O O Hf Hf O Hf O O O O O O O Hf O Hf Hf O O O Hf O O O O O O Hf O O Hf O O O Hf O O O Hf O O O Hf O Hf O O O O O O O Hf Hf O Hf Hf O O O O Be Be Ca O Be O O Ca O O Be Be Be O O O", "tags": "0001010101010001011001101010100111000001011010011110001100101100101111101222212122212212112121222111122122112211111112222221122111212121122121111111111111111111", "positions_angstrom": [[4.192, 7.309, 6.318], [10.113, 2.678, 6.994], [5.676, 0.878, 5.196], [6.86, 2.641, 14.609], [7.445, 2.252, 6.702], [0.813, 6.523, 18.491], [2.158, 2.069, 6.473], [5.068, 8.792, 11.823], [2.629, 6.923, 6.091], [-0.021, 0.071, 13.568], [1.363, 6.406, 8.419], [2.022, 7.102, 13.472], [7.486, 5.762, 8.653], [6.693, 7.176, 8.54], [5.198, 10.013, 6.015], [8.455, 0.287, 9.836], [8.448, 8.192, 6.452], [7.499, 5.156, 10.133], [9.342, 7.274, 13.112], [10.499, 6.681, 6.051], [5.989, 3.708, 5.328], [3.494, 4.938, 12.593], [2.247, 6.474, 10.882], [3.377, 1.341, 7.268], [3.993, 9.948, 12.203], [1.363, 6.176, 6.791], [0.752, 10.06, 10.727], [5.959, 2.256, 6.079], [4.349, 7.645, 12.746], [1.162, 3.162, 7.154], [6.44, 9.789, 7.037], [5.452, 3.76, 11.18], [2.132, 5.905, 12.41], [1.198, 8.696, 9.939], [8.837, 1.728, 7.299], [5.156, 6.067, 5.959], [8.263, 9.516, 8.855], [6.666, 4.734, 7.699], [5.213, 7.354, 9.156], [9.814, 5.979, 12.234], [4.788, 8.552, 5.412], [6.372, 0.523, 13.367], [4.968, 5.94, 9.917], [4.737, 2.256, 7.179], [7.426, 0.521, 11.057], [1.644, 3.34, 8.71], [6.424, 5.077, 6.105], [7.472, 10.245, 12.519], [9.69, 10.215, 10.655], [2.997, 2.875, 10.936], [8.647, 4.971, 12.764], [8.926, 6.031, 7.969], [8.643, 1.626, 8.907], [3.774, 10.405, 6.685], [4.077, 3.468, 11.982], [6.064, 5.21, 10.89], [4.245, 7.67, 7.916], [7.83, 5.786, 5.604], [5.061, 8.542, 10.223], [1.404, 4.589, 6.468], [0.71, 5.129, 12.578], [1.057, 7.025, 9.918], [8.938, 6.659, 6.459], [8.978, 0.225, 6.687], [1.019, 9.867, 12.336], [2.813, 1.052, 8.766], [10.172, 6.534, 10.676], [2.161, 2.157, 9.754], [1.164, 1.106, 10.454], [5.612, 1.723, 14.113], [6.207, 6.078, 12.23], [8.029, 9.513, 7.244], [6.334, 1.841, 17.169], [9.266, 1.342, 22.275], [4.018, 9.175, 21.174], [0.52, 7.736, 22.699], [5.767, 1.34, 22.276], [7.083, 8.328, 16.788], [9.266, 6.591, 22.274], [5.618, 9.694, 16.915], [2.268, 8.058, 20.882], [7.516, 9.178, 21.178], [2.268, 6.588, 22.271], [7.385, 9.255, 18.946], [0.514, 5.295, 22.641], [0.517, 3.924, 21.173], [2.165, 1.101, 18.667], [7.512, 5.298, 22.648], [2.701, 8.96, 13.436], [0.502, 9.182, 19.138], [7.518, 2.49, 22.702], [2.282, 10.13, 17.383], [5.768, 2.81, 20.886], [8.033, 1.184, 18.792], [7.518, 7.739, 22.702], [4.016, 7.736, 22.7], [7.516, 3.928, 21.176], [2.171, 2.785, 17.695], [9.215, 2.764, 18.438], [7.514, 5.096, 17.356], [1.289, 8.071, 16.459], [2.267, 2.808, 20.881], [4.015, 2.487, 22.7], [4.725, 6.42, 19.015], [7.512, 0.049, 22.65], [9.255, 0.089, 20.691], [6.99, 8.336, 14.87], [5.512, 5.948, 14.543], [0.52, 2.486, 22.699], [2.263, 0.084, 20.689], [2.124, 8.168, 18.311], [9.032, 8.872, 16.918], [4.668, 1.111, 15.27], [10.205, 6.854, 16.637], [0.039, 1.215, 18.32], [0.961, 9.87, 14.677], [6.218, 6.694, 17.746], [0.518, 9.174, 21.174], [9.266, 8.063, 20.886], [5.762, 0.088, 20.69], [0.514, 0.046, 22.643], [4.017, 3.926, 21.173], [2.264, 5.334, 20.689], [7.66, 3.997, 19.056], [4.004, 8.445, 19.168], [5.767, 6.588, 22.275], [5.761, 5.337, 20.688], [6.041, 0.487, 18.494], [0.554, 5.161, 16.19], [3.244, 6.562, 17.73], [4.018, 0.045, 22.646], [-0.089, 1.634, 13.665], [5.768, 8.061, 20.887], [5.989, 4.247, 16.413], [9.255, 5.338, 20.689], [7.499, 6.729, 13.84], [9.294, 10.079, 18.549], [9.267, 2.812, 20.886], [2.267, 1.339, 22.273], [2.094, 4.817, 17.448], [4.017, 5.294, 22.644], [4.052, 4.503, 19.012], [8.518, 3.366, 16.629], [0.167, 4.123, 19.033], [1.879, 9.473, 15.945], [4.898, 6.244, 13.181], [9.229, 3.344, 14.256], [8.96, 6.263, 18.174], [10.04, 5.666, 19.152], [4.513, 2.53, 13.191], [3.463, 4.614, 16.03], [4.34, 2.782, 17.066], [6.683, 8.822, 12.227], [8.295, 6.218, 15.715], [6.913, 2.849, 16.155], [4.567, 10.169, 15.788], [4.879, 5.042, 15.589], [4.162, 1.168, 18.763], [3.403, 9.293, 15.228], [8.918, 10.065, 13.244]]}, "run_times": ["melt and quench of 2 cells with the learned potential PET-MAD, 64 runs (160 atoms): 3,147 to 11,234 s each on 4 vCPUs (AMD EPYC, Intel Xeon).", "r²SCAN relaxation, 128 runs (160 atoms): 100 to 1,109 s each on 16 vCPUs (AMD EPYC, Intel Xeon).", "HSE06 single point, 4 runs (160 atoms): 388 to 697 s each on 16 vCPUs (AMD EPYC, Intel Xeon)."]}